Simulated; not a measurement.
{"formula": "BiFeSe", "space_group": "Pbca", "property": "lattice thermal conductivity", "of": {"temperature_K": 600}, "method": {"name": "the phonons' Boltzmann equation with three-phonon, four-phonon and isotope scattering but none by electrons or spins, and wave-like tunnelling between branches, on forces from r²SCAN", "program": "The DFT code, phono3py 4.13 and FourPhonon 1.3, with our own scripts for the force constants", "known_error": "In our tests near 300 K, some in PBEsol, crystals that were too anharmonic for this method or had imaginary modes came out at 0.3 to 4 times the measured value."}, "notes": ["The crystal is taken as perfectly ordered, and any mixing of its elements on one kind of site, as in a solid solution, would usually lower the conductivity, and greatly if their masses differ widely.", "The forces are those of the antiferromagnetic state that was calculated, at 0 K. Heat that the spins carry is left out, and so is their scattering of phonons. That scattering would lower the lattice's part, above all where the spins are disordered. In r²SCAN the crystal has no gap, or one of under 0.1 eV. Heat that electrons carry, which is most of a good metal's, is left out, and so is their scattering of phonons. In our test, InAs, InSb and black phosphorus, whose calculated gaps are under 0.1 eV, came within 13% of their measured conductivities. Cu, TiC and θ-TaN came within 15% of the lattice's part in published calculations that have that scattering, but W was 4 times as high. Al was about 2 to 3.5 times as high as published even without it. TiN, HfN, TaC and NbC, which were checked for their high values, were 4 to 9 times as high as published lattice parts.", "The supercells' electrons are smeared by 0.2 eV, which weakens any anomaly that comes from the Fermi surface.", "Wavevectors q are in the reciprocal axes of the conventional cell.", "The vibrations are calculated without spin–orbit coupling, which can shift them with such heavy atoms.", "The remaining notes are on the crystal's structure and ground state.", "r²SCAN can give a metal moments that are too large, or that the real one lacks, and can choose the wrong order."], "caution": "Some of these results are doubtful; see the notes after them.", "structure": {"cell": {"a": 6.531, "b": 6.537, "c": 12.654}, "sites": [["Fe", "8c", -0.0195, 0.1865, 0.1498], ["Bi", "8c", 0.1406, 0.6833, 0.5654], ["Se", "8c", 0.1248, 0.0547, 0.3188]], "relaxed_in": "r²SCAN", "starting_structure": "a guess, made by putting other elements into a known structure and scaling its cell"}, "values": {"conductivity_W_per_m_K": null}, "ground_state": {"method": "r²SCAN", "program": "dft", "energy_above_hull_meV_per_atom": 240, "magnetic_order": "antiferromagnetic"}, "notes_on_the_results": {"notes": ["The conductivity isn't settled, since in displacements as large as thermal motion's at 600 K the cubic forces are 33.8% of the harmonic ones, and we trust force constants of the lattice at rest only up to 30%. Its phonons' widths are on average 4.6% of their frequencies. The fitted force constants give no imaginary phonon.", "The solution itself came to 1.13 W/(m K), as a mean over directions. That and the figures below may be far off, and count as no values. In our tests, crystals that were too anharmonic mostly came out at 0.4 to 0.9 times their measured conductivities, but CuI at 4 times. The force constants were fitted to the forces in 58 randomly displaced supercells, without the long-range forces of Born charges, which need a gap.", "By direction, the solution came to 1.17 W/(m K) along a, 1.16 along b and 1.07 along c.", "The heat capacity is 1.82 MJ/(m³ K). In displacements as large as classical thermal motion's, the cubic forces are 34% of the harmonic ones. The strongest bonds set that figure, which says little of a loosely held atom. Over all the modes, most of which carry little heat, the phonons' widths are on average 4.6% of their frequencies, and would be 2.7% without four-phonon scattering. Four-phonon collisions make 9% of the scattering of those that carry the heat.", "Half of the heat is carried by phonons below 33 cm⁻¹, and nine tenths below 58, in a spectrum that reaches 200 and whose widest gap runs from 154 to 171. Half is carried by free paths of over 18 nm, in modes that hold 1.1% of the heat capacity. Half is carried by phonons that are faster than 1.7 km/s, and half by those that live longer than 11 ps. These medians follow whichever modes still carry the heat, so more scattering can raise them.", "By frequency, 17% of the heat is carried below 20 cm⁻¹, and from there, in steps of 10 cm⁻¹, the shares are 21, 31, 13, 8, 4 and 1%, with 4% above 80. By branch, counted from the lowest at each wavevector, the first 6 carry 24, 20, 23, 7, 7 and 2%, and the other 66 together 17%.", "These are the 8 modes with the largest shares of the heat on this mesh of 245 wavevectors, each with its number of equivalent wavevectors, its frequency, speed and lifetime, and their joint share: branch 3 at q = (0, 1/7, 1/5), ×4, 30 cm⁻¹, 3.2 km/s, 22 ps, 4.3%; branch 3 at q = (0, 0, 1/5), ×2, 17 cm⁻¹, 3.1 km/s, 42 ps, 3.3%; branch 3 at q = (1/7, 0, 1/5), ×4, 29 cm⁻¹, 3.0 km/s, 14 ps, 2.6%; branch 3 at q = (1/7, 1/7, 0), ×4, 35 cm⁻¹, 3.1 km/s, 13 ps, 2.5%; branch 3 at q = (0, 1/7, 0), ×2, 26 cm⁻¹, 3.3 km/s, 15 ps, 2.1%; branch 3 at q = (1/7, 0, 0), ×2, 25 cm⁻¹, 3.4 km/s, 13 ps, 1.9%; branch 1 at q = (1/7, 1/7, 1/5), ×8, 20 cm⁻¹, 1.7 km/s, 15 ps, 1.5%; branch 1 at q = (0, 1/7, 1/5), ×4, 16 cm⁻¹, 1.8 km/s, 25 ps, 1.5%. The modes nearest Γ also stand for the longer waves that the mesh misses, so their shares, and those of the lowest frequencies, depend on the mesh.", "It would be 10% higher without four-phonon scattering, the same with one isotope of each element, and the same by relaxation times, which treat every collision as resisting the flow. Tunnelling between modes gives 11% of it, or 0.12 W/(m K), which is left out of the shares of the heat above. Our own correction for the longest sound waves, which phono3py's mesh samples poorly, gives 11% of the conductivity. In grains of 100 nm, whose walls scatter every phonon, it is 0.92 W/(m K), or 81% as much. That includes 0.12 W/(m K) of tunnelling, which was calculated again with the walls' scattering added to the modes' widths. Of the heat in those grains, tunnelling aside, half is carried below 35 cm⁻¹ and nine tenths below 62, and the lowest three branches carry 62%. With tunnelling, the conductivity within such a grain is 0.99 W/(m K) along a, 0.94 along b and 0.84 along c. Tunnelling isn't calculated again for the mean values without four-phonon scattering and with one isotope of each element, but is held at 0.12 W/(m K).", "By the fitted force constants, the lowest optical mode at Γ is 38 cm⁻¹, moving the atoms mostly along b, with 78% of its kinetic energy on Bi, 11% on Se and 11% on Fe; and the lowest mode of the waves that double the cell, at q = (0, 0, 1/2), is 22 cm⁻¹, moving the atoms mostly along b, with 62% of its kinetic energy on Bi, 23% on Se and 16% on Fe. Under 40 cm⁻¹ the fit can be off by tens of cm⁻¹, and can hide a weak instability. A mode can be low because its atoms are heavy, so these shares needn't show which atom is held most loosely.", "At 600 K its phonons are strongly damped. Heat then also shifts their frequencies, which is left out, and can change the value by a third or more.", "A separate calculation of its harmonic spectrum, by frozen waves, found no imaginary mode at its own wavevectors.", "The remaining notes are on the crystal's structure and ground state.", "Another structure of this formula, one built by analogy with a form of FeSbSe, in space group P2_1/c, lies 26 meV per atom below the crystal."]}, "run_times": {"this_property": ["Drawing of randomly displaced supercells: 2 s on 4 vCPUs (AMD EPYC).", "r²SCAN single point, 62 runs (spin-polarised): from 2.9 min (72 atoms, 12 k-points) to 42 min (120 atoms, 12 k-points) on 16 vCPUs, summing to 13 h.", "phono3py and FourPhonon, phonon Boltzmann transport with three-phonon scattering and randomly sampled four-phonon processes, after a fit of force constants to given forces (24 atoms, 245 three-phonon q-points): 6.1 min on 16 vCPUs (AMD EPYC).", "Together these used 205 vCPU-hours."]}}